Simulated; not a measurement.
{"formula": "NdYbS3", "space_group": "Cmcm", "property": "electric field gradients and quadrupole couplings", "method": {"name": "r²SCAN", "program": "our DFT code", "known_error": "In our tests on 74 crystals, none a known magnet or with a U, 83 quadrupole couplings lay typically 10% from the measured ones, but small ones can be far off, and in four salts with nearly degenerate d orbitals Fe's Mössbauer splittings were mostly 1.6 to 3 times too large."}, "notes": ["The gradients are for atoms at rest. Vzz is the tensor's principal value of largest size. A coupling is the size of eQVzz/h, for the isotope's tabulated quadrupole moment Q (Stone, IAEA, INDC(NDS)-0833, 2021). A site's number counts its element's sites in the structure's order.", "Spin–orbit coupling is left out, which can move the gradients at and beside Yb. In our tests it moved some heavy elements' by next to nothing, and Bi's in Bi₂Se₃ by over half.", "In our tests on five metals of lanthanides with 4f in the core, each relaxed in both codes, our DFT code's and VASP's gradients at atoms other than the lanthanide and Pt differed by up to a quarter, and small ones and their asymmetries by more.", "Any hyperfine field from the 4f moments of Nd is left out.", "The remaining notes are on the crystal's structure and ground state.", "Nd is calculated as trivalent, with its 4f electrons held in the core, so their moment and levels are left out. Its PAW file is pslibrary's, regenerated with an added f projector that was set by agreement with VASP.", "r²SCAN binds trivalent Yb too weakly, by about 0.6 eV for each Yb atom beyond its usual error, and divalent YbCl₂ by 0.4, in our tests against measurement. It also puts Yb's filled 4f levels too high, which narrows the gap of a compound of divalent Yb or closes it.", "The ground state's values with spin–orbit coupling are our DFT code's without it, plus the changes that VASP finds in r²SCAN, since our DFT code can't add it with our PAW files that hold 4f electrons in the core.", "r²SCAN can give a metal moments that are too large, or that the real one lacks, and can choose the wrong order."], "caution": "The crystal's structure or ground state is in some doubt; see the notes after the results.", "structure": {"cell": {"a": 3.894, "b": 12.595, "c": 9.509}, "sites": [["Nd", "4c", 0, 0.2526, 0.25], ["Yb", "4a", 0, 0, 0], ["S", "4c", 0, 0.9128, 0.25], ["S", "8f", 0, 0.3569, 0.5654]], "relaxed_in": "r²SCAN", "starting_structure": "a calculated one from the Materials Project"}, "values": {"sites": {"Nd": {"Vzz_1e21_V_per_m2": null}, "Yb": {"Vzz_1e21_V_per_m2": null}, "S1": {"Vzz_1e21_V_per_m2": 1.99, "asymmetry": 0.7, "Vzz_axis": "along b", "isotope": "33S", "quadrupole_coupling_size_MHz": 3.33, "highest_NQR_line_MHz": 1.8}, "S2": {"Vzz_1e21_V_per_m2": 0.47, "asymmetry": 0.39, "isotope": "33S", "quadrupole_coupling_size_MHz": 0.791, "highest_NQR_line_MHz": 0.405}}}, "ground_state": {"method": "r²SCAN", "program": "our DFT code", "energy_above_hull_meV_per_atom": 19, "magnetic_order_without_the_4f_moments_of_Nd": "antiferromagnetic"}, "notes_on_the_results": {"notes": ["In 10²¹ V/m², Vzz comes out as −8.64 (asymmetry 0.68) at Nd. That isn't given as a value, since the 4f electrons are frozen as a round shell, which leaves out their own gradient.", "In 10²¹ V/m², Vzz comes out as +5.04 (asymmetry 0.04) at Yb. That isn't given as a value, since the f shell may be partly filled, and this calculation can't be relied on for which of its orbitals are filled.", "By Löwdin's projections, S1's p orbital along the axis of Vzz holds 1.53 electrons, and the two across it 1.58 each on average; S2's p orbital along the axis of Vzz holds 1.57 electrons, and the two across it 1.58 each on average. These counts move charge from anions to cations, so they compare only between sites with like neighbours, and to about 0.03 electron. In our tests an imbalance of under 0.2 electron followed the gradient poorly.", "The gradients are those of the magnetic state, whose order, uneven filling of the orbitals or slight distortion can give a site a gradient or an asymmetry that the structure's symmetry forbids. Where it makes a site's atoms differ, the largest is given. Vzz runs from +1.89 to +1.99 at S1. An NQR line leaves out the hyperfine field of that order, which would split it.", "The remaining notes are on the crystal's structure and ground state.", "Two compounds that might be among its lowest competing phases, NdYb₃S₆ (from the Materials Project, space group P2_1/m, with 20 atoms in its primitive cell) and Nd₄Yb₁₁S₂₂ (structure by analogy, space group C2/m, with 37 atoms in its primitive cell), went uncalculated, so the energy above the hull may be too low.", "One structure of this formula that might lie lower, NdYbS₃ (structure by analogy, space group P2_1/m, with 40 atoms in its primitive cell), went uncalculated, so the energy above the hull may be too low.", "With an open 4f shell on Yb, the crystal may really have a gap: in our tests r²SCAN left none in NaYbS₂, to which HSE06 gave 2.2 eV.", "Spin–orbit coupling takes the ground state's density of states at the Fermi level from 0.16 to 0.24 per eV per atom."]}, "run_times": {"this_property": ["Our DFT code, r²SCAN single point with electric field gradients, 3 runs (20 atoms, spin-polarised): from 9.2 min (240 k-points) to 48 min (432 k-points) on 32 vCPUs, summing to 73 min.", "Our DFT code, r²SCAN single point with electric field gradients, with its SCF unconverged, 3 runs (20 atoms, spin-polarised): from 14 min (240 k-points) to 29 min (432 k-points) on 16 vCPUs (AMD EPYC), summing to 72 min.", "Our DFT code, r²SCAN single point (20 atoms, 320 k-points, spin-polarised): 16 min on 16 vCPUs (AMD EPYC).", "Together these used 63 vCPU-hours."]}}